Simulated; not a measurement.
{"formula": "HfNi2Si2", "space_group": "I4/mmm", "property": "pair of antisites", "of": {"defect": "Ni and Si on each other's sites", "charge": 0}, "method": {"name": "r²SCAN supercell, relaxed in a fixed cell", "program": "dft", "known_error": "It wasn't checked against measurement; in our tests larger cells changed it by up to 0.52 eV, and may change it by more where the two atoms aren't neighbours or leave their sites."}, "notes": ["Two nearby atoms of unlike elements, from among Hf, Ni and Si, were exchanged in a supercell of 60 atoms that repeats every 9.6 Å, and all atoms were relaxed in the fixed cell.", "The values leave out spin–orbit coupling."], "values": {"energy_to_exchange_two_nearby_atoms_eV": 2.08}, "structure": {"cell": {"a": 3.727, "c": 9.607}, "sites": [["Hf", "2a", 0, 0, 0], ["Ni", "4d", 0, 0.5, 0.25], ["Si", "4e", 0, 0, 0.3802]], "relaxed_in": "r²SCAN", "starting_structure": "a calculated one from the Materials Project"}, "ground_state": {"method": "r²SCAN", "program": "dft", "energy_above_hull_meV_per_atom": 0, "magnetic_order": "none"}, "notes_on_the_results": {"notes": ["The cheapest pair is Ni–Si (2.24 Å), whose exchange takes 2.08 eV.", "The mean distance to the atoms that were nearest to each site goes from 2.24 to 2.35 Å with Si on Ni's site (3 Si and 1 Ni, which end at 2.18 to 2.42 Å) and from 2.26 to 2.28 Å with Ni on Si's site (2 Si and 3 Ni, which end at 2.11 to 2.38 Å).", "A learned potential (PET-OMat) gave DFT its first guess, and found no other low minimum by pushing the atoms around this pair, leaving aside any in which it goes back. Further pairs were relaxed only with that potential, which puts Hf–Si (2.88 Å) and Hf–Ni (3.04 Å) higher, though it can misrank them."]}, "run_times": {"this_property": ["The learned potential PET-OMat, relaxations of a supercell with an antisite pair (60 atoms, 3 defect positions): 31 s on 16 vCPUs (AMD EPYC).", "r²SCAN relaxation in a fixed cell, 2 runs (60 atoms, 3×3×3 k-mesh, 4 steps): 75 to 97 s each on 16 vCPUs (AMD EPYC).", "r²SCAN single point, 4 runs: from 30 s (5 atoms, 2,160 k-points) to 5.2 min (60 atoms, 180 k-points) on 16 vCPUs (AMD EPYC), summing to 11 min.", "r²SCAN single point (5 atoms, 324 k-points): 7 s on 4 vCPUs (AMD EPYC).", "Together these used 3.7 vCPU-hours.", "Its runs, timed or not, include those on the perfect crystal."]}}